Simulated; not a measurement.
{"formula": "TiMoRh6", "space_group": "P4/mmm", "property": "Bader charges", "method": {"name": "r²SCAN, with Bader's analysis of the density", "program": "our DFT code", "known_error": "In our tests on over 100 crystals, our DFT code's and VASP's mean charges of an element differed by 0.01 e in the median, and by about 0.3 e at most, in perchlorates, where our DFT code's match a calculation with all the electrons."}, "notes": ["A Bader charge is not an oxidation state: in a salt it's usually smaller, and in an alloy it also counts how the atoms share the space.", "Our own script averages the atoms' charges, and gives any maximum of the density on a bond between two like atoms of a non-metal or metalloid to those atoms.", "Electrons between the atoms, as in an electride, count as an atom's unless the density has a maximum there."], "values": {"mean_charges_e": {"Ti": 1.56, "Mo": 1.05, "Rh": -0.43}, "mean_basin_volumes_Å3": {"Ti": 8.9, "Mo": 12.5, "Rh": 15.1}}, "structure": {"cell": {"a": 5.404, "c": 3.828}, "sites": [["Ti", "1a", 0, 0, 0], ["Mo", "1c", 0.5, 0.5, 0], ["Rh", "2f", 0, 0.5, 0], ["Rh", "4k", 0.252, 0.252, 0.5]], "relaxed_in": "r²SCAN", "starting_structure": "a calculated one from the Alexandria database"}, "ground_state": {"method": "r²SCAN", "program": "our DFT code", "energy_above_hull_meV_per_atom": 0, "magnetic_order": "none"}, "run_times": {"this_property": ["Our DFT code, r²SCAN single point with Bader charges (8 atoms, 784 k-points): 24 s on 4 vCPUs (AMD EPYC)."]}}